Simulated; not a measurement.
{"material": "amorphous Si₇₉B₂₁ oxynitride with 40% N", "nominal_atomic_percent": {"B": 8.14, "N": 24.49, "O": 36.74, "Si": 30.63}, "how_its_cells_were_made": "The learned potential PET-MAD-S 1.6 cooled 6 melts of about 98 atoms (starting temperature 3800 to 4400 K) at 110 to 120 K/ps, with its pressure corrected to DFT's, to 45% of their starting temperature, and then to 300 K in a few ps. VASP, in r²SCAN+rVV10 without spin, then relaxed each glass's atoms and volume at 0 K. Springs kept the hot anions from pairing. So fast a quench leaves more disorder than a real glass has, and the composition may really crystallise or unmix.", "caution": "Some of these results are doubtful; see the notes after them.", "cell": "Number 1 of 6. One cell's values scatter about the glass's.", "atoms_in_the_cell": {"B": 8, "N": 24, "O": 36, "Si": 30}, "structure": {"method": "A learned potential's quench, last relaxed in r²SCAN+rVV10 by our DFT code.", "cubic_cell_side_angstrom": 11.036, "positions_angstrom": {"B": [[7.79, 4.29, 6.6], [1.85, 8.99, 9.65], [1.95, 5.84, 4.46], [10.53, 5.17, 4.43], [9.33, 2.91, 2.44], [0.86, 10.77, 1.59], [1.1, 6.56, 2.75], [4.91, 6.14, 7.66]], "N": [[8.68, 9.5, 5.72], [7.24, 9.6, 1.48], [7.35, 8.97, 9.64], [4.12, 0.97, 8.6], [5.24, 10.77, 10.85], [9.91, 8.6, 8.4], [5.17, 5.54, 6.35], [10.31, 4.33, 5.58], [1.81, 7.93, 8.6], [1.4, 0.86, 1.35], [3.46, 9.46, 4.65], [6.3, 9.88, 4.22], [7.83, 3.07, 6.15], [3.58, 5.72, 8.09], [0.79, 5.21, 3.6], [0.64, 6.88, 1.42], [4.31, 0.46, 5.82], [5.52, 8.03, 10.93], [9.43, 8.28, 0.33], [3.63, 3.07, 6.64], [2.05, 7.07, 3.69], [7.58, 6.77, 2.18], [7.23, 7.2, 5.0], [9.09, 8.47, 3.2]], "O": [[4.79, 9.24, 8.68], [1.44, 4.4, 1.12], [1.28, 5.63, 9.84], [6.11, 5.17, 3.75], [4.87, 6.05, 1.57], [0.22, 8.65, 6.37], [5.86, 6.83, 8.35], [1.64, 0.69, 5.44], [2.3, 2.89, 2.95], [10.2, 1.78, 5.2], [10.53, 11.02, 6.97], [3.23, 6.9, 10.68], [0.0, 6.27, 7.25], [6.72, 4.27, 1.42], [8.69, 6.51, 9.49], [3.26, 0.59, 3.26], [4.63, 7.2, 4.26], [10.69, 3.0, 2.5], [10.14, 5.05, 0.06], [8.31, 5.44, 6.98], [2.71, 9.99, 9.85], [3.96, 1.86, 1.08], [0.3, 9.61, 1.87], [6.41, 2.13, 11.03], [8.64, 3.13, 3.59], [0.82, 8.87, 10.55], [5.84, 9.05, 6.42], [8.45, 0.03, 3.34], [7.94, 4.02, 10.15], [3.67, 8.31, 1.99], [10.79, 10.45, 4.36], [8.73, 2.63, 1.25], [6.06, 0.8, 2.22], [9.56, 5.95, 3.94], [2.53, 5.32, 5.51], [9.97, 4.33, 8.53]], "Si": [[5.38, 1.15, 0.76], [1.04, 3.77, 2.55], [4.98, 9.99, 5.36], [0.63, 5.51, 0.28], [6.3, 5.6, 2.18], [0.33, 7.79, 7.74], [6.38, 9.51, 0.05], [7.46, 3.25, 0.45], [2.73, 1.55, 2.09], [2.56, 6.48, 9.24], [2.99, 0.1, 4.76], [9.98, 5.08, 7.09], [5.85, 8.16, 9.23], [9.17, 3.01, 5.14], [6.94, 10.65, 2.83], [3.46, 8.11, 3.62], [8.3, 8.27, 1.65], [5.76, 6.25, 4.92], [7.12, 8.87, 5.41], [0.05, 0.51, 5.53], [4.06, 1.58, 7.11], [4.2, 10.6, 9.41], [8.35, 6.99, 3.72], [9.3, 9.9, 4.11], [0.04, 8.38, 0.79], [3.62, 4.68, 6.61], [4.29, 7.35, 0.79], [8.85, 8.15, 9.69], [9.92, 9.5, 6.91], [9.17, 4.99, 9.8]]}}, "density": {"method": "The volume that VASP's r²SCAN+rVV10 gave after the learned potential's quench.", "known_error": "It was 4% from the measured density (root mean square) in 45 oxide glasses and dense films.", "g_per_cm3": 2.27}, "thermal_conductivity": {"method": "Calculated by the harmonic theory of Allen and Feldman, in r²SCAN+rVV10 without spin, by our plane-wave PAW DFT code. That relaxed the cell's atoms again at its volume, to 0.003 eV/Å, and found its force constants by perturbation theory, at 500 eV and Γ. They were interpolated to 4×4×4 wavevectors, with the long-ranged forces of the Born charges. A mode's diffusivity sums its couplings to the others by the heat flux, and we gave that sum's delta function a Gaussian's standard deviation of 1.8 meV, which is four spacings of the lower half of the modes. The modes have Bose–Einstein statistics, and the structure is frozen at every temperature. Anharmonicity, the long free paths of sound waves, any electrons' heat and a film's interfaces are left out.", "known_error": "It usually reads low, and it failed its check on films. For about 55 bulk oxide glasses at room temperature, it gave a median 0.8 of the measured value, and 0.65 to 1.1 for eight in ten. About a quarter of those were measured as diffusivities, which we multiplied by our own heat capacities. For 19 oxide and nitride films the median was 0.8 too, but that range was 0.5 to 1.6, and it predicted the changes between one laboratory's films no better than assuming none. In–Zn and In–Ga–Zn oxides read 0.45 to 0.75, and no oxide of Hf or Zr could be checked. Other temperatures are nearly unchecked, and the cold values can be much lower still, as Si₃N₄'s was at 100 K.", "at_300_k_w_per_m_k": 0.884, "along_x_y_and_z_at_300_k_w_per_m_k": [0.91, 0.808, 0.932], "by_temperature_w_per_m_k": {"100 K": 0.384, "150 K": 0.568, "200 K": 0.705, "250 K": 0.806, "300 K": 0.884, "400 K": 0.99, "500 K": 1.06, "600 K": 1.1}}, "dielectric_response": {"method": "Perturbation theory in r²SCAN+rVV10 by our DFT code, on a shifted 2×2×2 mesh, with the ions' part from the harmonic modes at Γ. One soft mode can dominate that part in a cell.", "known_error": "These weren't themselves checked against measurements. In 356 oxide cells both constants were a median 2% above those of a method in VASP, whose static constant erred by about 25% against measured oxides. That one was 1.6 to 1.8 times too high for five of nine films with much La or Zr, and only 0.4 to 0.6 of the four highest measured constants, those of Nb₂O₅, SrTa₂O₆, LaLuO₃ and a bismuth borate.", "electronic_dielectric_constant": 2.63, "static_dielectric_constant": 4.61, "mean_born_charges_e": {"B": 1.97, "N": -2.04, "O": -1.71, "Si": 3.16}}, "notes_on_the_results": {"caution": ["In this cell, as last relaxed in r²SCAN+rVV10 by our DFT code, boron has only two neighbours within 2 Å at 2 of 8 sites. The learned potential's fast quench often leaves such atoms, which a real glass needn't have. In r²SCAN+rVV10, cells with them typically have a harmonic mode at 1,800 to 2,100 cm⁻¹, which cells without them lack."]}, "run_times": ["r²SCAN+rVV10 relaxation, perturbation theory with a field and Allen–Feldman sums in our DFT code (98 atoms): 374 s on 16 vCPUs (AMD EPYC)."]}